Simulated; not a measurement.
{"formula": "Nd2Co2SiC", "space_group": "Immm", "property": "electric field gradients and quadrupole couplings", "method": {"name": "r²SCAN", "program": "our DFT code", "known_error": "In our tests on 74 crystals, none a known magnet or with a U, 83 quadrupole couplings lay typically 10% from the measured ones, but small ones can be far off, and in four salts with nearly degenerate d orbitals Fe's Mössbauer splittings were mostly 1.6 to 3 times too large."}, "notes": ["The gradients are for atoms at rest. Vzz is the tensor's principal value of largest size. A coupling is the size of eQVzz/h, for the isotope's tabulated quadrupole moment Q (Stone, IAEA, INDC(NDS)-0833, 2021).", "The gradients are those of the magnetic state, whose order, uneven filling of the orbitals or slight distortion can give a site a gradient or an asymmetry that the structure's symmetry forbids. Where it makes a site's atoms differ, the largest is given. An NQR line leaves out the hyperfine field of that order, which would split it.", "In our tests on five metals of lanthanides with 4f in the core, each relaxed in both codes, our DFT code's and VASP's gradients at atoms other than the lanthanide and Pt differed by up to a quarter, and small ones and their asymmetries by more.", "Any hyperfine field from the 4f moments of Nd is left out.", "The remaining notes are on the crystal's structure and ground state.", "Nd is calculated as trivalent, with its 4f electrons held in the core, so their moment and levels are left out. Its PAW file is pslibrary's, regenerated with an added f projector that was set by agreement with VASP.", "r²SCAN can give a metal moments that are too large, or that the real one lacks, and can choose the wrong order."], "caution": "Some of these results are doubtful; see the notes after them.", "structure": {"cell": {"a": 3.895, "b": 6.057, "c": 9.023}, "sites": [["Nd", "4i", 0, 0, 0.3091], ["Co", "4g", 0, 0.2069, 0], ["Si", "2b", 0, 0.5, 0.5], ["C", "2d", 0.5, 0, 0.5]], "relaxed_in": "r²SCAN", "starting_structure": "a measured one from the Crystallography Open Database"}, "values": {"sites": {"Nd": {"Vzz_1e21_V_per_m2": null}, "Co": {"Vzz_1e21_V_per_m2": -5.41, "asymmetry": 0.57, "Vzz_axis": "along b (towards a neighbouring C)", "isotope": "59Co", "quadrupole_coupling_size_MHz": 54.9, "highest_NQR_line_MHz": 11.4}, "Si": {"Vzz_1e21_V_per_m2": -4.7, "asymmetry": 0.79}, "C": {"Vzz_1e21_V_per_m2": -2.78, "asymmetry": 0.25}}}, "ground_state": {"method": "r²SCAN", "program": "our DFT code", "energy_above_hull_meV_per_atom": 0, "magnetic_order_without_4f_moments": "antiferromagnetic"}, "notes_on_the_results": {"notes": ["In 10²¹ V/m², Vzz comes out as +14.3 (asymmetry 0.97) at Nd. That isn't given as a value, since the 4f electrons are frozen as a round shell, which leaves out their own gradient.", "By Löwdin's projections, Co's d orbitals hold 7.86 electrons, and dxy + dx²−y² − (dxz + dyz)/2 − dz² is +0.29, with z along the axis of Vzz. These counts move charge from anions to cations, so they compare only between sites with like neighbours, and to about 0.03 electron. A positive imbalance makes Vzz more positive, but uneven p orbitals, which aren't counted, often outweigh it.", "At Si and C, a coarser mesh of k-points may change the gradient by up to a quarter, or by 0.04 × 10²¹ V/m² where it is small.", "Where the asymmetry is near 1, Vzz's sign and axis say little."]}, "run_times": {"this_property": ["Our DFT code, r²SCAN single point with electric field gradients, 2 runs (12 atoms, spin-polarised): 61 s (480 k-points) and 1.8 min (968 k-points) on 16 vCPUs (AMD EPYC).", "Our DFT code, r²SCAN single point (12 atoms, 576 k-points, spin-polarised): 80 s on 16 vCPUs (AMD EPYC).", "Together these used 66 vCPU-minutes."]}}